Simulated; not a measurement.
{"formula": "RuBi4I2", "space_group": "I4/m", "property": "dielectric response", "method": {"name": "r²SCAN perturbation theory for the field, and r²SCAN+rVV10 finite displacements for the vibrations, at 0 K", "program": "dft", "known_error": "In our tests of r²SCAN on salts of Pb or Bi, without spin–orbit coupling, the static permittivity was typically 17% from the measured one and up to 68% (12 crystals), and the electronic permittivity was typically 26% too low where it was over 10 (6 crystals)."}, "notes": ["The indices and the reflectance, at normal incidence, hold well below the gap and above the vibrations, and the polarisability is by Clausius and Mossotti's relation. A single permittivity is a mean over directions, and the single index and the reflectance follow from the mean electronic permittivity. The principal indices are listed lowest first, and the birefringence is their spread.", "Tensors have x along a and y in the plane of a and b, and a Born tensor is that of the atom at its site's listed position, with a row for each direction of the field. An element's sites are numbered in the structure's order.", "The listed frequencies are harmonic, at Γ and transverse, with each degenerate set given once. Stability away from Γ wasn't calculated."], "caution": "Some of these results are doubtful; see the notes after them.", "structure": {"cell": {"a": 11.89, "c": 6.785}, "sites": [["Ru", "4e", 0, 0, 0.2098], ["Bi", "8h", 0.0923, 0.177, 0], ["Bi", "8h", 0.3334, 0.4349, 0], ["I", "8h", 0.1066, 0.6446, 0]], "relaxed_in": "r²SCAN+rVV10", "starting_structure": "a calculated one from the Materials Project"}, "values": {"static_permittivity": 19.3, "electronic_permittivity": 11.4, "ionic_permittivity": 7.83, "refractive_index": 3.38, "principal_refractive_indices": [3.379, 3.379, 3.388], "birefringence": 0.008, "reflectance_below_the_gap": 0.296, "electronic_polarisability_Å3_per_formula_unit": 44.5, "static_permittivity_tensor": [[18.4, 0, 0], [0, 18.4, 0], [0, 0, 20.9]], "electronic_permittivity_tensor": [[11.4, 0, 0], [0, 11.4, 0], [0, 0, 11.5]], "born_charges_e": [{"site": "Ru", "mean": -3.53, "tensor": [[-1.33, 0.87, 0], [-0.87, -1.33, 0], [0, 0, -7.93]]}, {"site": "Bi1", "mean": 2.89, "tensor": [[3.46, -1.22, 0], [0.1, 2.12, 0], [0, 0, 3.09]]}, {"site": "Bi2", "mean": 1.12, "tensor": [[1.13, 0.3, 0], [0.34, 0.24, 0], [0, 0, 1.97]]}, {"site": "I", "mean": -2.24, "tensor": [[-2.4, 1.41, 0], [0.91, -3.23, 0], [0, 0, -1.1]]}], "infrared_active_frequencies_cm-1": [36, 50, 64, 88, 94, 105, 125, 184, 199], "permittivity_that_each_adds": [1.59, 1.01, 1.27, 0.93, 0.09, 1.26, 0.01, 1.47, 0.19], "other_optical_frequencies_cm-1": [26, 35, 37, 38, 55, 57, 65, 65, 71, 73, 75, 79, 97, 99, 114, 116, 122, 143, 182, 274], "highest_polar_longitudinal_frequency_cm-1": 217}, "ground_state": {"method": "r²SCAN+rVV10", "program": "dft", "energy_above_hull_meV_per_atom": 0, "magnetic_order": "none"}, "notes_on_the_results": {"notes": ["The least direct gap is only 0.67 eV in r²SCAN+rVV10, whose gaps are usually too narrow, and spin–orbit coupling is left out, so the electronic permittivity and the figures that follow from it may be far off.", "Of the 7.83 that the ions add to the mean permittivity, 1.59 comes from the vibration at 36 cm⁻¹ (kinetic energy 79% I and 20% Bi), 1.47 from that at 184 cm⁻¹ (90% Ru and 10% Bi) and 1.27 from that at 64 cm⁻¹ (57% Bi and 35% I). The polar vibrations' mean frequency, weighted by what each adds and taken over inverse squares, is 60 cm⁻¹.", "The lowest optical vibration's kinetic energy is 85% Bi and 15% I, and the highest one's 96% Ru.", "The structure's symmetry forbids piezoelectricity.", "The remaining notes are on the crystal's structure and ground state.", "Spin–orbit coupling narrows the gap in r²SCAN+rVV10 little, if at all. In our tests on such compounds of Pb, Bi or Po, that gap was typically 20 to 30% narrower than HSE06's, which may itself be too wide."]}, "run_times": {"this_property": ["r²SCAN+rVV10 finite-difference Γ-point phonons with their ground state (14 atoms, 96 k-points): 3.9 min on 16 vCPUs (Intel Xeon).", "r²SCAN DFPT permittivity and Born charges with their ground state (14 atoms, 96 k-points, further k-points of its own for the field's response): 69 s on 16 vCPUs (AMD EPYC).", "Together these used 81 vCPU-minutes."]}}